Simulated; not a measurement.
{"formula": "MgCdTeSe", "space_group": "Cc", "property": "Raman spectrum", "method": {"name": "harmonic modes at Γ, from force constants by displacements in r²SCAN+rVV10, and Born charges and Raman tensors by perturbation theory in r²SCAN, with Placzek's formula for a powder's areas at 532 nm and 300 K, off resonance", "program": "The DFT code, with our own scripts for the modes, their symmetries and their areas", "known_error": "In our tests on 40 insulators, half of 110 measured Raman lines were met within 1.4%, and nine in ten within 7%; the line of largest area was the one that is measured strongest in 8 of 10 crystals (whose spectra we took from memory), and no efficiency was set against a measured one."}, "notes": ["Strongest means of largest area. Widths aren't calculated, and a narrow line may stand taller.", "Only a few kinds of bond are examined in naming a mode's motion, so it may also stretch others.", "Stability away from Γ wasn't calculated.", "The values leave out spin–orbit coupling.", "The remaining notes are on the crystal's structure and ground state.", "The gap in r²SCAN+rVV10 is typically 20 to 30% too narrow, by our tests.", "With spin–orbit coupling a gap in r²SCAN+rVV10 is usually too narrow, so it needn't be nearer the real one than the gap without."], "caution": "Some of these results are doubtful; see the notes after them.", "values": {"lines_allowed_by_symmetry": 21, "strongest_line_cm-1": 62, "strongest_line_percent_of_area": 33, "strongest_line_efficiency_1e-9_per_cm_per_sr": 250, "total_efficiency_1e-9_per_cm_per_sr": 750, "lines": [{"frequency_cm-1": 45, "symmetry": "A″", "area_percent_of_strongest": null, "kinetic_energy_and_motion": "Cd 54%, Te 32%"}, {"frequency_cm-1": 45, "symmetry": "A′", "area_percent_of_strongest": null, "kinetic_energy_and_motion": "Cd 53%, Te 30%"}, {"frequency_cm-1": 60, "symmetry": "A″", "area_percent_of_strongest": 18, "kinetic_energy_and_motion": "Cd 55%, Se 22%, Te 16%"}, {"frequency_cm-1": 62, "symmetry": "A′", "area_percent_of_strongest": 100, "kinetic_energy_and_motion": "Cd 37%, Te 36%, Se 16%"}, {"frequency_cm-1": 74, "symmetry": "A″", "area_percent_of_strongest": 32, "kinetic_energy_and_motion": "Te 54%, Se 17%, Cd 17%"}, {"frequency_cm-1": 77, "symmetry": "A′", "area_percent_of_strongest": 40, "kinetic_energy_and_motion": "Se 48%, Te 20%, Mg 17%"}, {"frequency_cm-1": 135, "symmetry": "A′", "area_percent_of_strongest": 52, "kinetic_energy_and_motion": "Te 59%, Cd 31%"}, {"frequency_cm-1": 138, "symmetry": "A″", "area_percent_of_strongest": 2, "kinetic_energy_and_motion": "Te 64%, Se 19%, Cd 16%"}, {"frequency_cm-1": 141, "symmetry": "A″", "area_percent_of_strongest": 2, "kinetic_energy_and_motion": "Cd 52%, Te 38%"}, {"frequency_cm-1": 147, "symmetry": "A′", "area_percent_of_strongest": 4, "kinetic_energy_and_motion": "Te 51%, Cd 38%"}, {"frequency_cm-1": 149, "symmetry": "A″", "area_percent_of_strongest": "<1", "kinetic_energy_and_motion": "Se 48%, Te 38%"}, {"frequency_cm-1": 154, "symmetry": "A′", "area_percent_of_strongest": 7, "kinetic_energy_and_motion": "Se 58%, Cd 31%; stretches Cd–Se"}, {"frequency_cm-1": 164, "symmetry": "A″", "area_percent_of_strongest": 7, "kinetic_energy_and_motion": "Se 52%, Cd 38%; stretches Cd–Se"}, {"frequency_cm-1": 168, "symmetry": "A″", "area_percent_of_strongest": 3, "kinetic_energy_and_motion": "Se 74%, Cd 23%; stretches Cd–Se"}, {"frequency_cm-1": 174, "symmetry": "A′", "area_percent_of_strongest": 2, "kinetic_energy_and_motion": "Se 70%, Cd 29%; stretches Cd–Se"}, {"frequency_cm-1": 241, "symmetry": "A′", "area_percent_of_strongest": 5, "kinetic_energy_and_motion": "Mg 83%, Te 16%"}, {"frequency_cm-1": 250, "symmetry": "A″", "area_percent_of_strongest": 3, "kinetic_energy_and_motion": "Mg 91%"}, {"frequency_cm-1": 260, "symmetry": "A″", "area_percent_of_strongest": 7, "kinetic_energy_and_motion": "Mg 80%; stretches Mg–Se"}, {"frequency_cm-1": 260, "symmetry": "A′", "area_percent_of_strongest": 16, "kinetic_energy_and_motion": "Mg 90%; stretches Mg–Se"}, {"frequency_cm-1": 284, "symmetry": "A′", "area_percent_of_strongest": 2, "kinetic_energy_and_motion": "Mg 76%, Se 24%; stretches Mg–Se"}, {"frequency_cm-1": 290, "symmetry": "A″", "area_percent_of_strongest": 2, "kinetic_energy_and_motion": "Mg 90%; stretches Mg–Se"}], "optical_modes_by_where_symmetry_allows_them": {"Raman and infrared": "10A′ + 11A″"}, "mean_electronic_permittivity": 5.65}, "structure": {"cell": {"a": 8.828, "b": 8.826, "c": 7.632, "beta": 125.17}, "sites": [["Mg", "4a", 0, 0.1096, 0], ["Cd", "4a", 0.0245, 0.3659, 0.4991], ["Te", "4a", 0.3841, 0.1302, 0.2493], ["Se", "4a", 0.3933, 0.3793, 0.7497]], "relaxed_in": "r²SCAN+rVV10", "starting_structure": "a calculated one from the Open Quantum Materials Database"}, "ground_state": {"method": "r²SCAN+rVV10", "program": "dft", "energy_above_hull_meV_per_atom": 74, "magnetic_order": "none"}, "notes_on_the_results": {"notes": ["Its lines under 50 cm⁻¹ aren't counted among the strongest, in the shares or in the efficiencies. They lie close to the laser's own line, and their areas go nearly as the inverse square of an unsure frequency. As calculated, and in percent of the strongest line above 50 cm⁻¹, those areas are 3 at 45 and 15 at 45 cm⁻¹.", "In the vibration at 62 cm⁻¹, with the largest move of an atom taken as 0.1 Å, the first-order changes of length include −0.03 to +0.03 Å for Cd–Se (2.66 to 2.67 Å long) and −0.02 to +0.02 Å for Cd–Te (2.81 Å long).", "With a least direct gap of only 1.97 eV in r²SCAN+rVV10, the Raman strengths are rough, and in our test a gap of 1.2 eV gave ZnO the wrong strongest line. They grow fast as a gap narrows, so any error in the gap shows in them, and a laser of 2.33 eV that is near the real gap, or above it, gives other strengths, by resonance.", "Polar modes are given at their transverse frequencies, with only the Raman area that is scattered within about 15 cm⁻¹ of those. Their longitudinal and oblique waves scatter at other frequencies, up to 308 cm⁻¹, and are left out of the lines, the total and the shares."]}, "run_times": {"this_property": ["r²SCAN+rVV10 finite-difference Γ-point phonons with their ground state (8 atoms, 75 k-points): 1.8 min on 16 vCPUs (AMD EPYC).", "r²SCAN DFPT permittivity and Born charges with their ground state (8 atoms, 75 k-points, 320-point k-mesh for the density and further k-points of its own for the field's response): 1.7 min on 16 vCPUs (AMD EPYC).", "r²SCAN DFPT Raman tensors and χ⁽²⁾ with their ground state (8 atoms, 48 k-points, 294-point k-mesh for the density and further k-points of its own for the field's response): 11 min on 16 vCPUs (Intel Xeon).", "Together these used 3.9 vCPU-hours."]}}